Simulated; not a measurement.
{"formula": "Co2Ga", "space_group": "Pnma", "property": "relaxed structure and formation energy", "method": {"name": "r²SCAN", "program": "dft", "known_error": "On magnetic metals in our tests, it missed measured formation enthalpies by 0.08 eV per atom and volumes by 2% on average. Its competing phases and elements may have used one too. Put on one zero, their energies agreed within 0.13 meV per atom in nine of ten, but about one magnetic run in fifty ended in another state."}, "notes": ["A learned potential took the relaxation's first steps, and DFT finished it. No distortion of lower symmetry was looked for, except any that an order of spins or orbitals brings, so the crystal may be unstable against one.", "The hull is built from a list of measured and predicted phases of these elements, in the same method. Most of those were relaxed by a learned potential and then loosely by DFT, which in a few left the potential's cell as it was.", "In our tests the cohesive energies of 22 transition metals missed by 0.4 eV per atom on average, and a compound carries its elements' errors in proportion.", "The states at the Fermi level are averaged over about 0.1 eV.", "A label such as Co1 counts that element's sites, in the structure's order.", "The formation energy is relative to ferromagnetic fcc Co (lower in r²SCAN than its usual form) and α-Ga.", "r²SCAN puts the magnetic metals Cr, Fe and Co too low in energy beside many of their compounds, so one that has been made can seem unstable, most of all where that element is among its competing phases. In our tests, the formation energies of CoSb, Co₂P, Zr₂Co, HfCo₂, FeGe, FeSi and Cr₃Si lay about 0.1 to 0.2 eV per atom above measured ones, but those of Pt's alloys with Cr or Fe (CrPt₃, FePt, FePt₃ and Fe₃Pt) lay about as far below.", "r²SCAN can give a metal moments that are too large, or that the real one lacks, and can choose the wrong order."], "values": {"formation_energy_eV_per_atom": -0.064, "energy_above_hull_meV_per_atom": 62, "cohesive_energy_eV_per_atom": 4.16, "band_gap_eV": 0.0, "states_at_fermi_level_per_eV_per_atom": 0.36, "unenhanced_sommerfeld_coefficient_mJ_per_K2_per_mol_of_atoms": 0.85, "density_g_per_cm3": 8.71, "volume_Å3_per_atom": 11.93, "magnetic_order": "ferromagnetic", "kind_of_order_is_decided_in_this_method": true, "net_moment_μB_per_formula_unit": 3.05, "dimensions_of_bonding": 3, "is_polar": false, "nearest_neighbours_Å": {"Co–Ga": 2.49}, "neighbours": {"Co1": "5 Ga (2 at 2.50, 2 at 2.57 and 1 at 2.59 Å) and 7 Co at 2.55 to 2.62 Å [cuboctahedron]", "Co2": "5 Ga (3 at 2.49, 1 at 2.50 and 1 at 2.62 Å) and 7 Co at 2.55 to 2.62 Å [cuboctahedron]", "Ga": "10 Co at 2.49 to 2.62 Å and 2 Ga at 2.81 Å [cuboctahedron]"}, "lowest_mixture_of_other_formulas": [{"formula": "CoGa", "space_group": "Pm-3m", "share_of_atoms": 0.667, "formation_energy_eV_per_atom": -0.189, "structure_is_from": "the Materials Project"}, {"formula": "Co", "share_of_atoms": 0.333}], "energy_above_that_mixture_meV_per_atom": 62}, "structure": {"cell": {"a": 5.107, "b": 3.682, "c": 7.61}, "sites": [["Co", "4c", 0.0926, 0.25, 0.2429], ["Co", "4c", 0.1405, 0.25, 0.5766], ["Ga", "4c", 0.1537, 0.25, 0.9056]], "relaxed_in": "r²SCAN", "before_relaxation": {"source": "a calculated one from the Alexandria database", "space_group": "Pnma", "cell": {"a": 4.984, "b": 3.829, "c": 7.394}, "sites": [["Co", "4c", 0.0645, 0.25, 0.2451], ["Co", "4c", 0.1546, 0.25, 0.5718], ["Ga", "4c", 0.1675, 0.25, 0.9044]]}}, "notes_on_the_results": {"notes": ["Another structure of this formula, one built by analogy with a form of Ni₂Ga, in space group Cmcm, lies 82 meV per atom above the crystal."]}, "run_times": {"relaxation_and_ground_state": ["The learned potential PET-OMat, first guess at the structure, which DFT may not use (12 atoms): 17 s on 4 vCPUs (AMD EPYC).", "r²SCAN single point, 3 runs (12 atoms): from 10 s (72 k-points, spin-polarised) to 51 s (630 k-points, spin-polarised) on 4 vCPUs (AMD EPYC), summing to 76 s.", "r²SCAN single point, 20 runs (spin-polarised): from 10 s (12 atoms, 320 k-points, light settings) to 2.6 min (48 atoms, 180 k-points) on 16 vCPUs, summing to 11 min.", "r²SCAN relaxation (12 atoms, 280 k-points, spin-polarised, 7 steps): 93 s on 4 vCPUs (Intel Xeon Platinum 8488C).", "r²SCAN relaxation, 4 runs (spin-polarised): from 57 s (24 atoms, 144 k-points, 6 steps) to 2.4 min (48 atoms, 72 k-points, 7 steps) on 16 vCPUs (AMD EPYC), summing to 5.8 min.", "r²SCAN single point (12 atoms, 320 k-points, spin-polarised, light settings): 56 s on 16 vCPUs (AMD EPYC).", "r²SCAN single point with band energies (12 atoms, 630 k-points, bands at 275 k-points, spin-polarised): 4.0 min on 4 vCPUs (Intel Xeon Platinum 8488C).", "Together these used 5.3 vCPU-hours."]}}